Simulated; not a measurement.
{"formula": "BaRh3", "space_group": "R-3m", "property": "plasma frequency and Fermi velocity", "method": {"name": "r²SCAN", "program": "The DFT code and BoltzTraP2 26.3.1", "known_error": "In our tests on 28 metals, its plasma frequencies missed the measured ones by 13% in the median and were mostly too high, most of all in the magnets Fe and FeSn, at 1.7 and 2.6 times the measured."}, "notes": ["BoltzTraP2 interpolated the bands from 663 irreducible k-points. The sums over the Fermi surface are at 300 K, without spin–orbit coupling. The plasma frequency is Drude's, unscreened. All electrons are taken to have one mean free path λ, which isn't calculated. Correlations that make electrons heavier are left out."], "structure": {"cell": {"a": 5.514, "c": 26.433}, "sites": [["Ba", "3a", 0, 0, 0], ["Ba", "6c", 0, 0, 0.1405], ["Rh", "3b", 0, 0, 0.5], ["Rh", "6c", 0, 0, 0.3301], ["Rh", "18h", 0.16, 0.84, 0.4113]], "relaxed_in": "r²SCAN", "starting_structure": "a calculated one from the Alexandria database"}, "values": {"plasma_frequency_eV": 2.97, "rms_fermi_velocity_1e5_m_per_s": 2.51, "resistivity_times_mean_free_path_1e-16_ohm_m2": 15.7, "lowest_plasma_frequency_eV": 1.86, "highest_plasma_frequency_eV": 3.39, "resistivity_times_mean_free_path_along_best_axis_1e-16_ohm_m2": 12.5, "resistivity_times_mean_free_path_along_worst_axis_1e-16_ohm_m2": 32.3}, "ground_state": {"method": "r²SCAN", "program": "dft", "energy_above_hull_meV_per_atom": 73, "magnetic_order": "none"}, "notes_on_the_results": {"notes": ["The plasma frequency is 3.39 eV in the ab plane and 1.86 along c, with a root mean square of 2.97. On their own k-mesh, these sums have 1.03 states per eV and atom at the Fermi level.", "The resistivity times λ is 12.5 × 10⁻¹⁶ Ω m² in the ab plane and 32.3 along c, with a harmonic mean of 15.7."]}, "run_times": {"this_property": ["r²SCAN single point with band energies (12 atoms, 196 k-points, bands at 48 k-points): 26 s on 4 vCPUs (Intel Xeon).", "r²SCAN single point with band energies, 6 runs (12 atoms, 196 k-points): from 12 s (bands at 98 k-points) to 38 s (bands at 320 k-points) on 16 vCPUs, summing to 2.6 min.", "BoltzTraP2, band interpolation and Boltzmann transport, 4 runs (12 atoms, 11 bands): from 5 s (98 irreducible k-points) to 7 s (663 irreducible k-points) on 4 vCPUs (Intel Xeon), summing to 23 s.", "Together these used 45 vCPU-minutes."]}}